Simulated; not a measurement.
{"formula": "C10H8N12O2Zn2", "space_group": "C2/c", "property": "effective masses", "method": {"name": "r²SCAN+rVV10 without spin–orbit coupling or phonons, as the bare bands' conductivity masses, averaged over each edge's carriers at 300 K", "program": "The DFT code and BoltzTraP2 26.3.1"}, "notes": ["A carrier's mass is the harmonic mean over directions.", "The distance to the next band is the least at one k-point, among the states within 0.1 eV of the edge.", "Coordinates of k are in the reciprocal axes of the conventional cell.", "The remaining notes are on the crystal's structure and ground state.", "The gap in r²SCAN+rVV10 is typically 20 to 30% too narrow, by our tests."], "caution": "Some of these results are doubtful; see the notes after them.", "values": {"electron_mass_mₑ": 5.8, "electron_masses_by_direction_mₑ": {"along b": 4.8, "at 11° from a": 5.0, "at 11° from the normal to the ab plane": 9.5}, "electron_density_of_states_mass_mₑ": 5.9, "effective_density_of_conduction_states_at_300_K_per_cm3": 3.6e+20, "conduction_bottom_at": "zone-boundary point k = (0, 1, 0)", "distance_to_the_next_conduction_band_eV": 0.0, "hole_mass_mₑ": 4.0, "hole_masses_by_direction_mₑ": {"at 5° from [101]": 1.7, "along b": 10, "at 3° from [10−1]": 18}, "hole_density_of_states_mass_mₑ": 5.1, "effective_density_of_valence_states_at_300_K_per_cm3": 2.9e+20, "valence_top_at": "zone-boundary point k = (0, 1, 0)", "distance_to_the_next_valence_band_eV": 0.16}, "structure": {"cell": {"a": 11.778, "b": 12.369, "c": 10.364, "beta": 115.52}, "sites": [["Zn", "8f", 0.1615, 0.1234, 0.3794], ["C", "8f", 0.0352, 0.3639, 0.8243], ["C", "8f", 0.0378, 0.4414, 0.3246], ["C", "8f", 0.0719, 0.4604, 0.8982], ["C", "8f", 0.0836, 0.3383, 0.3944], ["C", "8f", 0.1555, 0.0334, 0.645], ["O", "8f", 0.1625, 0.3287, 0.5269], ["N", "8f", 0.0462, 0.2483, 0.3187], ["N", "8f", 0.1361, 0.0876, 0.986], ["N", "8f", 0.1402, 0.1378, 0.0956], ["N", "8f", 0.1446, 0.0206, 0.5117], ["N", "8f", 0.1515, 0.0646, 0.1984], ["N", "8f", 0.1736, 0.1281, 0.7144], ["H", "8f", 0.0618, 0.2882, 0.8828], ["H", "8f", 0.127, 0.4609, 0.0131], ["H", "8f", 0.1595, 0.1305, 0.8046], ["H", "8f", 0.1588, 0.1971, 0.6562]], "relaxed_in": "r²SCAN+rVV10", "starting_structure": "a measured one from the Crystallography Open Database"}, "ground_state": {"method": "r²SCAN+rVV10", "program": "dft", "energy_above_hull_meV_per_atom": 204, "magnetic_order": "none"}, "notes_on_the_results": {"notes": ["The remaining notes are on the crystal's structure and ground state.", "Its volume ends 5% smaller than in the measured structure from which it began."], "on_the_method": {"known_error": "We have no test on bands as narrow as its electrons' and holes', whose masses depend strongly on the functional, and whose real carriers often hop as small polarons."}}, "run_times": {"this_property": ["r²SCAN+rVV10 single point with band energies, 6 runs (68 atoms, 16 k-points): from 8 s (bands at 1 k-point) to 87 s (bands at 320 k-points) on 16 vCPUs (AMD EPYC), summing to 5.9 min.", "BoltzTraP2, band interpolation and Boltzmann transport (68 atoms, 7 bands, 441 irreducible k-points): 4 s on 4 vCPUs (AMD EPYC).", "Together these used 94 vCPU-minutes."]}}